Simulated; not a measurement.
{"formula": "Sr3OsN3", "space_group": "P6_3/m", "property": "band gap", "method": {"name": "HSE06, without phonons or spin–orbit coupling", "program": "dft", "known_error": "In our one test on a magnet of a 4d or 5d metal HSE06's gap was about 2 eV wider than the measured one, and in 44 magnetic insulators of 3d metals it missed by 0.7 eV on average."}, "notes": ["Spin–orbit coupling, which is left out, may change this gap.", "An atomic sphere holds only a third to three quarters of a 4d or 5d ion's spin.", "The remaining notes are on the crystal's structure and ground state.", "The magnetic orders were compared without spin–orbit coupling, which is strong on Os, and can change which is lowest.", "r²SCAN can choose the wrong magnetic order, or give one to a crystal that really has none."], "caution": "Some of these results are doubtful; see the notes after them.", "structure": {"cell": {"a": 7.769, "c": 5.315}, "sites": [["Sr", "6h", 0.3569, 0.0966, 0.25], ["Os", "2c", "1/3", "2/3", 0.25], ["N", "6h", 0.1072, 0.6897, 0.25]], "relaxed_in": "r²SCAN", "starting_structure": "a calculated one from the Materials Project"}, "values": {"band_gap_eV": 0.21, "gap_type": "indirect", "valence_top_at": "A", "conduction_bottom_at": "L", "least_direct_gap_eV": 0.34, "least_direct_gap_at": "A", "band_gap_with_spin_orbit_eV": null, "sizes_of_the_largest_moments_within_atomic_spheres_μB": {"Os": 0.61, "N": 0.17}}, "ground_state": {"method": "r²SCAN", "program": "dft", "energy_above_hull_meV_per_atom": 0, "band_gap_eV": 0.14, "band_gap_with_spin_orbit_eV": 0.13, "magnetic_order": "antiferromagnetic"}, "notes_on_the_results": {"notes": ["HSE06 can hold up moments and open a false gap in a compound of a 4d or 5d metal that is really a metal, as many ruthenates and molybdates are.", "HSE06 with spin–orbit coupling isn't set up here for magnets. The change that the coupling makes in r²SCAN would leave a gap of 0.20 eV, but what it does to this partly filled shell there needn't hold in HSE06.", "The remaining notes are on the crystal's structure and ground state.", "Calculated moments can open a gap as narrow as this crystal's in one that is really a metal, as r²SCAN's do in TaSe₂, though a real gap may also be wider."]}, "run_times": {"this_property": ["HSE06 single point with band energies, 4 runs (14 atoms, 36 k-points, spin-polarised): from 84 s (bands at 2 k-points) to 2.1 min (bands at 3 k-points) on 16 vCPUs (Intel Xeon), summing to 6.6 min.", "PBEsol+U single point, 4 runs (14 atoms, 12 k-points, spin-polarised): 9 to 19 s each on 4 vCPUs (Intel Xeon), summing to 58 s.", "PBEsol+U search for the lowest filling of the orbitals (14 atoms, 12 k-points, spin-polarised, light settings): 9 s on 4 vCPUs (Intel Xeon).", "Together these used 1.8 vCPU-hours."]}}